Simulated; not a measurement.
{"formula": "MoSi2", "space_group": "P6_222", "property": "a dopant's or impurity's charge states, levels and formation energy", "of": {"defect": "interstitial Cu"}, "series": ["Guests between the atoms in MoSi2 (P6_222)", "Cu between the atoms in different crystals"], "results": {"r²SCAN": {"method": {"name": "r²SCAN supercell at one k-point, searched from several starting structures in PBEsol, corrected for its size, and set against HSE06's band edges, with the energies of the states that are stable or nearly so from a larger supercell of 162 atoms at four k-points", "program": "VASP 6.6.1 for the supercells and the alignment of the band edges, and our DFT code for the host's permittivities, gap in HSE06 and competing phases, with our own scripts for the search, the relaxations and the size correction", "known_error": "As it's run here, against 10 measured levels of interstitials (all in Si or Ge), this method was 0.08 eV off on average, or 7% of the gap (18% at worst), where guessing mid-gap is 27% off. Any that it didn't find in the gap (2) count as at its edge. That passed our mark. For impurities of all sorts it missed our pass mark in Ge, since it lacked over a fifth of the levels and it often mistook the change from one guest to another: 29 levels were 24% of the gap off on average, and mostly too high. The tests of the method as it's run here weren't blind: the calculation, and our rules for which values count, were refined after results on those cases had been seen, though nothing was fitted to them. Formation energies were checked only for 8 interstitial 3d metals in Si, and were 0.43 eV (16%) from measured ones on average, and mostly too low.", "formation_energies": "They are VASP's, all lowered by 0.05 eV, which is our DFT code's difference from it on single points at a charge of +1, each with its own elements. That is because VASP's PAW files here are lighter."}, "values": {"host_band_gap_in_HSE06_eV": 0.54, "stable_charges": [1, 0], "transition_levels": [{"charges": "+1/0", "rests_on": "a hydrogen-like model with r²SCAN's band mass", "above_valence_band_eV": 0.54, "below_conduction_band_eV": 0.0, "kind": "shallow donor"}], "formation_energy_with_fermi_level_at_valence_band_top_eV": {"+1": 3.58, "0": 4.11}, "formation_energy_with_fermi_level_in_mid_gap_eV": 3.85, "growth_for_these_energies": {"favours_the_defect": "most", "chemical_potentials_from_elements_at_0_K_eV": {"Cu": 0.0}, "in_equilibrium_with": ["elemental Cu"]}}, "bader_charges": {"method": "Bader's partition of r²SCAN's density in our DFT code, on VASP's structures and spins, in units of e. They are usually much smaller than formal charges.", "doubt": "For this defect, or for many in silicon, our DFT code warned of the partition, or left some electrons in basins without a nucleus. So all these charges may be far off.", "by_the_cell's_charge": {"+1": {"guest": -1.94, "nearest_neighbours": [{"element": "Si", "count": 4, "mean_charge": 0.36, "in_the_perfect_crystal": -0.09}]}}}, "second_code": {"method": "Our DFT code repeated the stable states in r²SCAN as single points on VASP's structures and spins, with its own PAW files and its own energies of the elements. It then searched each for a lower electronic state, with the spin free and the atoms held. The structures, the band edges, any change in a larger supercell and any hydrogen-like estimate are taken from the first calculation, so those aren't checked.", "formation_energy_from_the_elements_in_mid_gap": {"VASP_eV": 3.9, "dft_eV": 3.85, "difference_as_percent": -1.3}, "search_by_charge": {"+1": "It found no state more than 0.05 eV lower."}}}, "HSE06": {"method": {"name": "HSE06 supercell at one k-point, with the atoms relaxed from where r²SCAN left them after a search in PBEsol, and corrected for its size, with r²SCAN's changes of energy in a larger supercell of 162 atoms at four k-points", "program": "Our DFT code, after the semilocal runs in VASP 6.6.1, with our own scripts for the search, the relaxations and the size correction", "known_error": "As it's run here, against 9 measured levels of interstitials (all in Si or Ge), this method was 0.13 eV off on average, or 12% of the gap (28% at worst), where guessing mid-gap is 26% off. Any that it didn't find in the gap (2) count as at its edge. That missed our pass mark, since it lacked over a fifth of the levels. It gave no value for 1 more. For impurities of all sorts it missed our pass mark in Ge, since it lacked over a fifth of the levels and it often mistook the change from one guest to another: 30 levels were 24% of the gap off on average, and mostly too high. The tests of the method as it's run here weren't blind: the calculation, and our rules for which values count, were refined after results on those cases had been seen, though nothing was fitted to them."}, "values": {"host_band_gap_eV": 0.54, "stable_charges": [1, 0], "further_charges_may_be_stable": true, "transition_levels": [{"charges": "+1/0", "above_valence_band_eV": 0.51, "below_conduction_band_eV": 0.02, "doubt": "One of its states may have a widely spread carrier, so it is less sure"}]}}, "DD-RSH-CAM": {"method": {"name": "DD-RSH-CAM supercell at one k-point, with the atoms relaxed from where r²SCAN left them after a search in PBEsol, and corrected for its size, with r²SCAN's changes of energy in a larger supercell of 162 atoms at four k-points", "program": "Our DFT code, after the semilocal runs in VASP 6.6.1, with our own scripts for the search, the relaxations and the size correction", "known_error": "As it's run here, against 9 measured levels of interstitials (all in Si or Ge), this method was 0.23 eV off on average, or 20% of the gap (54% at worst), and mostly too high, where guessing mid-gap is 26% off. Any that it didn't find in the gap (2) count as at its edge. That missed our pass mark, since it lacked over a fifth of the levels. It gave no value for 1 more. For impurities of all sorts it missed our pass mark in Ge, since it lacked over a fifth of the levels and it often mistook the change from one guest to another: 30 levels were 23% of the gap off on average, and mostly too high. The tests of the method as it's run here weren't blind: the calculation, and our rules for which values count, were refined after results on those cases had been seen, though nothing was fitted to them."}, "values": {"host_band_gap_eV": 0.36, "stable_charges": [1, 0], "transition_levels": [{"charges": "+1/0", "rests_on": "a hydrogen-like model with r²SCAN's band mass", "above_valence_band_eV": 0.36, "below_conduction_band_eV": 0.0, "kind": "shallow donor"}]}}}, "agreement": "The functionals r²SCAN, HSE06 and DD-RSH-CAM agree that this defect can turn positive (a donor level), and that it is stable at a charge of +1 and 0. A level counts here however deep it is, and needn't dope the crystal. Further charges may be stable in HSE06. The one level that can be compared is (+1/0): r²SCAN, HSE06 and DD-RSH-CAM put it 100%, 94% and 100% of the way up their gaps, and differ by 6% of the gap. In r²SCAN and DD-RSH-CAM it is taken as shallow, with a hydrogen-like model's depth. These results aren't independent: the hybrids start from r²SCAN's structures and spins, or from each other's, and try no other charge, and r²SCAN takes HSE06's band edges.", "formation_energy_from_the_elements_in_mid_gap": {"about": "The guest comes from its element at 0 K, and any atom that it replaces returns to its own, so no compound limits their chemical potentials. The Fermi level is in the middle of HSE06's gap, and each method has its own lowest charge there. The elements have r²SCAN's structures and magnetic orders in each method, but for weak moments and moves worth under 0.05 eV, and any change that r²SCAN found in a larger supercell is added in each. Unless it's noted otherwise, the r²SCAN and rev-vdW-DF2 values are VASP's, shifted by our DFT code's difference from it on single points in r²SCAN. The HSE06 value comes from the same code and supercells as its levels, with no dispersion forces. The rev-vdW-DF2 value comes from single points in VASP on r²SCAN's structures and spins, at each charge within 0.5 eV of the lowest in r²SCAN. HSE06's and rev-vdW-DF2's formation energies haven't been checked against measurements.", "r²SCAN": {"program": "VASP, shifted towards our DFT code", "charge": 1, "energy_eV": 3.85}, "HSE06": {"program": "our DFT code", "charge": 1, "energy_eV": 4.11, "by_charge_with_fermi_level_at_valence_band_top_eV": {"+1": 3.84, "0": 4.36}}, "rev-vdW-DF2": {"program": "VASP, shifted towards our DFT code", "charge": 1, "energy_eV": 4.14}, "agreement": {"on_the_sign": "they agree", "spread_eV": 0.29, "spread_as_percent_of_the_mean_size": 7}}, "explaining_quantities": {"about": "These are for the first supercell, and the charges that came out stable, except those whose energy is only an estimate. Each functional relaxes from the last one's structure, and stops once it's predicted to gain under 8 meV more (16 in r²SCAN, after its first step), so distances may be a few hundredths of an Å off its own minimum, or still the last one's. One k-point can split bonds that should be equal, by as much as 6% for a soft centre in a narrow gap, and so a splitting of that size doesn't show a real distortion. A guest's move off its site may be false too. Orbitals are Kohn–Sham ones at the supercell's one k-point, which misses the band edges, and count from that functional's own valence-band top with no correction for the cell's charge, so they aren't transition levels. The nearest atoms needn't all be bonded.", "host_band_edges_on_r²SCAN's_structure_with_the_mean_potentials_aligned": {"r²SCAN": {"valence_band_top_eV": 0.0, "conduction_band_bottom_eV": 0.16}, "HSE06": {"valence_band_top_eV": -0.21, "conduction_band_bottom_eV": 0.32}}, "host_static_permittivity_in_r²SCAN_principal_values": [47.0, 55.0, 55.0], "r²SCAN": {"moments_and_shares": "within VASP's atomic spheres", "by_charge": {"+1": {"no_atom_moved_in_this_functional": true, "nearest_atoms_Å": {"Si": [2.08, 2.08, 2.08, 2.08], "Mo": [2.59, 2.59]}, "largest_move_of_a_host_atom_Å": 0.4, "the_cell's_moment_μB": 0, "highest_filled_orbital": {"eV": -0.36, "percent_on_the_guest": 0}, "lowest_empty_orbital": {"eV": 0.51, "percent_on_the_guest": 2}}}}, "HSE06": {"moments_and_shares": "Hirshfeld's and Voronoi's, in our DFT code", "by_charge": {"+1": {"nearest_atoms_Å": {"Si": [2.07, 2.07, 2.07, 2.08]}, "largest_move_of_a_host_atom_Å": 0.4, "the_cell's_moment_μB": 0, "highest_filled_orbital": {"eV": -0.38, "percent_on_the_guest": 1}, "lowest_empty_orbital": {"eV": 0.9, "percent_on_the_guest": 2}}, "0": {"nearest_atoms_Å": {"Si": [2.08, 2.08, 2.08, 2.09], "Mo": [2.59]}, "largest_move_of_a_host_atom_Å": 0.44, "the_cell's_moment_μB": 1, "moment_on_the_guest_μB": 0.0, "highest_filled_orbital": {"eV": 0.23, "percent_on_the_guest": 0}, "lowest_empty_orbital": {"eV": 0.82, "percent_on_the_guest": 1}}, "-1": {"is_settled": false, "nearest_atoms_Å": {"Si": [2.08, 2.09, 2.1, 2.12], "Mo": [2.58, 2.58, 2.6]}, "largest_move_of_a_host_atom_Å": 0.53, "the_cell's_moment_μB": 0, "highest_filled_orbital": {"eV": -0.12, "percent_on_the_guest": 0}, "lowest_empty_orbital": {"eV": 0.9, "percent_on_the_guest": 2}}}}, "DD-RSH-CAM": {"moments_and_shares": "Hirshfeld's and Voronoi's, in our DFT code", "by_charge": {"+1": {"nearest_atoms_Å": {"Si": [2.08, 2.08, 2.08, 2.08]}, "largest_move_of_a_host_atom_Å": 0.4, "the_cell's_moment_μB": 0, "highest_filled_orbital": {"eV": -0.38, "percent_on_the_guest": 1}, "lowest_empty_orbital": {"eV": 0.69, "percent_on_the_guest": 1}}}}}, "structure": {"host": {"relaxed_in": "r²SCAN", "relaxed_by": "our DFT code", "cell": {"a": 4.584, "c": 6.577}, "sites": [["Mo", "3c", 0.5, 0, 0], ["Si", "6i", 0.1639, 0.3278, 0]], "starting_structure": "a calculated one from the Materials Project"}, "defect_in_r²SCAN": {"supercell_vectors_Å": [[0.0, -7.94, -6.577], [0.0, -7.94, 6.577], [-9.168, 0.0, -6.577]], "the_16_nearest_atoms_from_the_guest_by_charge_Å": {"+1": [["Si", 0.15, 1.57, -1.35], ["Si", -1.44, 0.66, 1.35], ["Si", -0.14, -1.58, -1.35], ["Si", 1.43, -0.67, 1.34], ["Mo", -2.33, -0.04, -1.13], ["Mo", 1.2, 2.0, 1.14], ["Mo", -1.2, -2.01, 1.14], ["Mo", 2.34, 0.04, -1.13], ["Si", 1.12, 0.69, 3.34], ["Si", 1.15, 0.62, -3.34], ["Si", -1.15, -0.63, -3.34], ["Si", -1.12, -0.69, 3.34], ["Si", -1.14, 3.28, 1.09], ["Si", 1.14, -3.29, 1.09], ["Si", -2.29, 2.64, -1.09], ["Si", 2.3, -2.65, -1.09]]}}}, "notes": {"on all the methods": ["Charges from +3 to −3 were calculated, in a supercell of 72 atoms whose images lie 10.3 Å apart. There, at one mean-value k-point, away from Γ, VASP relaxed 72 defect structures with PBEsol, and then, with r²SCAN, the best at each charge that the defect held. A relaxation stops, often at its first step in the second functional, once it is predicted to gain under 4 meV more in the first or 8 meV in the second (16 after its first step), and that gain is counted. One that runs out of steps may have up to 50 meV left. The size correction (after Kumagai and Oba) uses a static permittivity of 47 to 55 by axis. That permittivity may not be converged. Of the structures in PBEsol, 48 began from random places, at charges of +1, 0, −1 and −2, and seven of these came to no usable end. Where PBEsol left other forms near the best there, the lowest few were relaxed in r²SCAN too. That stage found no clearly lower state that is counted.", "Only its likeliest places and some random ones were calculated, so a lower one may have been missed.", "A guest that takes a host atom's site, and leaves that atom between the others, can count as this defect too, but the search often misses such forms. The values aren't compared with those of the two as separate defects, which may cost less.", "Only the nearest neighbours are listed, so longer bonds may be left out.", "Every value leaves out spin–orbit coupling, which in r²SCAN hardly changes the host's gap.", "The host was relaxed with its symmetry kept. On a coarser k-mesh that both codes took, VASP's gap with the supercell's PAW files differs from our DFT code's in HSE06 by +0.002 eV (+0.4%), and in DD-RSH-CAM by −0.005 eV (−1.4%).", "DD-RSH-CAM's share of exact exchange comes from the electronic permittivity in r²SCAN, and wasn't made self-consistent. Fitted to the screening in the random-phase approximation on r²SCAN's bands, its inverse range is 1.50 Å⁻¹.", "The search can still miss a lower structure. In 91 settled defects of a random sample, twelve further random starting structures at each charge that they held lowered the least energy at some Fermi level by over 0.1 eV in 11, in r²SCAN's first supercell. The median of those falls was 0.4 eV (17% of the gap), and the largest 1.9 eV. Counting unstable charges too, 27 of 424 states fell by over 0.1 eV. This record's values include no such further random structures.", "To scale any error here, 0.1 eV is 19% of this crystal's gap in HSE06. The tests and other runs of ours that the methods' notes cite mostly used earlier builds of the programs."], "on r²SCAN": ["Aligned by the mean electrostatic potential, HSE06's valence-band top lies 0.21 eV below r²SCAN's, and its conduction-band bottom 0.16 eV above r²SCAN's, whose gap is 0.16 eV with the supercell's settings. Unless it is said below, a deep level stays put while those edges move, so its depth changes by that edge's shift.", "With r²SCAN, VASP also relaxed the states that are stable or nearly so in a larger supercell, of 162 atoms whose images lie 13.2 Å apart, and corrected them likewise. That changed their energies by −0.01 eV at +1, −0.13 eV at 0 and −0.02 eV at −1. In that cell they and the perfect crystal were last relaxed with four k-points in place of one, which by itself changed their energies by up to 0.03 eV, except that a state with a trapped or a widely spread carrier kept one, and takes that change from a state without it. The results include those changes, while the structures are the first cell's. Any other charge takes the change of the nearest one that was repeated. Counting from the valence-band top, the first cell alone gave (+1/0) shallow, under 0.01 eV from the conduction-band bottom by a hydrogen-like model.", "The level (+1/0) is shallow: no deeper state of its electron was found by a search that began in PBEsol, and a hydrogen-like model with a calculated band mass of 0.42 free-electron masses binds it by under 0.01 eV.", "At a charge of +1, it has 4 Si at 2.08 Å.", "Where Cu has a partly filled d or f shell, its levels are less sure, since r²SCAN misplaces such a shell.", "With the Fermi level at the valence-band top, the formation energy is 4.69 eV at a charge of −1, 5.60 eV at −2 and 6.53 eV at −3. By these runs those charges are never stable, and in a larger cell the defect may not keep them.", "The chemical potentials rest on energies at 0 K in r²SCAN, by our DFT code, of the elements, the host and any competing phases, each relaxed within its symmetry and searched for lower magnetic states in small cells. Those phases were picked from lists of known and predicted crystals by earlier calculations and learned potentials' estimates, so one may have been missed. Unmeasured cells that seem to be only the host with a little of the guest weren't counted."], "on HSE06": ["Our DFT code then relaxed the perfect cell and five of the defect's structures in HSE06, on the same lattice. The perfect cell's atoms hardly moved. The valence-band top and the gap of 0.54 eV are HSE06's by our DFT code for the crystal's own cell, whose atoms were relaxed likewise, but on a k-mesh and with its symmetry kept. That hardly changed the gap.", "A carrier that is widely spread in r²SCAN isn't shown to be localised in the hybrid. Such an electron's level is less sure, and for interstitial 3d metals in Si has come out too shallow.", "A charge of −1 isn't counted, since its last carriers may belong to the host, and stay near the defect only in so small a cell. But it may be a real state of the defect.", "At each structure's end our DFT code searched for a lower electronic state, with the net spin free. The atoms were held in that search, so it can miss a state that is lower only once they have moved. For the states that count it found none more than 0.03 eV lower.", "With r²SCAN, VASP also relaxed the states that are stable or nearly so in a larger supercell, of 162 atoms whose images lie 13.2 Å apart, and corrected them likewise. That changed their energies by −0.01 eV at +1, −0.13 eV at 0 and −0.02 eV at −1. In that cell they and the perfect crystal were last relaxed with four k-points in place of one, which by itself changed their energies by up to 0.03 eV, except that a state with a trapped or a widely spread carrier kept one, and takes that change from a state without it. HSE06 wasn't run in that cell, and its energies at those charges are given the same changes. Any other charge takes the change of the nearest one that was repeated.", "As the Fermi level rises through the gap, the defect's charge seems to go from +1 to 0, then −1. (+1/0) lies 0.51 eV above the valence-band top and 0.02 eV below the conduction-band bottom. (0/−1) isn't settled, and came out 0.53 eV above the valence-band top and 0.01 eV below the conduction-band bottom.", "Counting from the valence-band top, the study from r²SCAN's energies, in the same gap, has (+1/0) shallow, under 0.01 eV from the conduction-band bottom by a hydrogen-like model.", "At a charge of +1, it has 4 Si at 2.08 Å. At a charge of 0, with one unpaired electron and 44% of the atoms' spin on two Mo, it has 4 Si at 2.08 Å. At a charge of −1, it has 4 Si at 2.08 to 2.12 Å.", "The defect's own relaxation in HSE06 gained 0.01 eV at +1, 0.02 eV at 0, 0.03 eV at −1, 0.06 eV at −2 and 0.05 eV at −3.", "Where Cu has a partly filled d or f shell, its levels are less sure, since its starting structures and spins come from semilocal functionals, and a hybrid too can misplace such a shell."], "on DD-RSH-CAM": ["Our DFT code then relaxed the perfect cell and five of the defect's structures in DD-RSH-CAM, on the same lattice. The perfect cell's atoms hardly moved. The valence-band top and the gap of 0.36 eV are DD-RSH-CAM's by our DFT code for the crystal's own cell, whose atoms were relaxed likewise, but on a k-mesh and with its symmetry kept. That hardly changed the gap. DD-RSH-CAM's share of exact exchange falls from 100% at short range to 4% at long range, which is the inverse of the crystal's electronic permittivity, and is half way between at 0.3 Å. Where a band edge is made of d levels whose shell isn't full, DD-RSH-CAM's gap can be far too wide: by 1 to 3 eV in the monoxides from MnO to NiO (Liu et al., 2020, J. Phys.: Condens. Matter 32, 015502). In our tests it is 0.7 eV too wide in TiO₂, whose shell is empty, and in LiCoO₂, whose cobalt has no moment, it is 6.5 eV where HSE06 gives 4.2.", "At each structure's end our DFT code searched for a lower electronic state, with the net spin free. The atoms were held in that search, so it can miss a state that is lower only once they have moved. For the states that count it found none more than 0.03 eV lower.", "With r²SCAN, VASP also relaxed the states that are stable or nearly so in a larger supercell, of 162 atoms whose images lie 13.2 Å apart, and corrected them likewise. That changed their energies by −0.01 eV at +1, −0.13 eV at 0 and −0.02 eV at −1. In that cell they and the perfect crystal were last relaxed with four k-points in place of one, which by itself changed their energies by up to 0.03 eV, except that a state with a trapped or a widely spread carrier kept one, and takes that change from a state without it. DD-RSH-CAM wasn't run in that cell, and its energies at those charges are given the same changes. Any other charge takes the change of the nearest one that was repeated.", "As the Fermi level rises through the gap, the defect's charge goes from +1 to 0. (+1/0) is shallow: no deeper state of its electron was found, and a hydrogen-like model with a calculated band mass of 0.42 free-electron masses binds it by under 0.01 eV. No negative state was found to be stable in the gap (though the crossing (+1/−1) lies only 0.05 eV inside the conduction band).", "Counting from the valence-band top, the study from r²SCAN's energies, in HSE06's gap of 0.5 eV, has (+1/0) shallow, under 0.01 eV from the conduction-band bottom by a hydrogen-like model.", "At a charge of +1, it has 4 Si at 2.08 Å.", "The defect's own relaxation in DD-RSH-CAM gained 0.01 eV at +1, 0.01 eV at 0, 0.02 eV at −1, 0.02 eV at −2 and 0.02 eV at −3.", "Where Cu has a partly filled d or f shell, its levels are less sure, since its starting structures and spins come from semilocal functionals, and a hybrid too can misplace such a shell.", "A shallow level's depth isn't the hybrid's own, since the model takes the mass and permittivity that the study in r²SCAN used."]}, "run_times": ["HSE06 single point, with a search for lower states, in our DFT code (72 atoms): 545 s on 8 vCPUs (Intel Xeon).", "HSE06 relaxation, with a search for lower states, in our DFT code, 6 runs (72 to 73 atoms): 228 to 1,611 s each on 8 vCPUs (AMD EPYC, Intel Xeon).", "HSE06 band edges of the host in our DFT code, 2 runs (9 atoms): 13 to 14 s each on 16 vCPUs (Intel Xeon).", "HSE06 relaxation of the host's own cell in our DFT code (9 atoms): 14 s on 8 vCPUs (AMD EPYC).", "DD-RSH-CAM single point, with a search for lower states, in our DFT code (72 atoms): 745 s on 8 vCPUs (Intel Xeon).", "DD-RSH-CAM relaxation, with a search for lower states, in our DFT code, 6 runs (72 to 73 atoms): 112 to 820 s each on 8 vCPUs (AMD EPYC, Intel Xeon).", "DD-RSH-CAM band edges of the host in our DFT code, 2 runs (9 atoms): 20 s each on 16 vCPUs (Intel Xeon).", "DD-RSH-CAM relaxation of the host's own cell in our DFT code (9 atoms): 30 s on 8 vCPUs (Intel Xeon).", "HSE06 single point of a reference in our DFT code (1 atoms): 14 s on 8 vCPUs (AMD EPYC).", "r²SCAN single point, with a search for lower states, in our DFT code, 2 runs (72 to 73 atoms): 38 to 171 s each on 8 vCPUs (AMD EPYC, Intel Xeon).", "r²SCAN single point of a reference in our DFT code (1 atoms): 4 s on 8 vCPUs (AMD EPYC)."]}